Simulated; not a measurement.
{"formula": "BaCu2Se2", "space_group": "P-3m1", "property": "relaxed structure and formation energy", "method": {"name": "r²SCAN", "program": "dft", "known_error": "On compounds other than oxides and halides in our tests, it missed measured formation enthalpies by 0.06 eV per atom and volumes by 1.6% on average. Its competing phases and elements may have used any of our builds. Put on one zero, their energies agreed within 0.13 meV per atom in nine of ten, but about one magnetic run in fifty ended in another state."}, "notes": ["A learned potential took the relaxation's first steps, and DFT finished it. No distortion of lower symmetry was looked for, except any that an order of spins or orbitals brings, so the crystal may be unstable against one.", "The hull is built from a list of measured and predicted phases of these elements, in the same method. Most of those were relaxed by a learned potential and then loosely by DFT, which in a few left the potential's cell as it was.", "In our tests the cohesive energies of 22 transition metals missed by 0.4 eV per atom on average, and a compound carries its elements' errors in proportion.", "The formation energy is relative to bcc Ba, fcc Cu and trigonal Se.", "r²SCAN puts Cu's and Ag's filled d levels too high, so such a compound's gap is typically 0.6 to 1.1 eV too narrow, and can close."], "values": {"formation_energy_eV_per_atom": -0.964, "energy_above_hull_meV_per_atom": 88, "cohesive_energy_eV_per_atom": 3.94, "band_gap_eV": 0.93, "gap_is_direct": true, "least_direct_gap_eV": 0.93, "density_g_per_cm3": 6.18, "volume_Å3_per_atom": 22.71, "magnetic_order": "none", "dimensions_of_bonding": 3, "is_polar": false, "nearest_neighbours_Å": {"Cu–Se": 2.51, "Ba–Se": 3.22}, "neighbours": {"Ba": "6 Se at 3.22 Å [BaSe₆ octahedron, angles 82 to 98°]", "Cu": "4 Se (1 at 2.51 and 3 at 2.52 Å) and 3 Cu at 3.08 Å [CuSe₄ tetrahedron, angles 104 to 114°]", "Se": "4 Cu (1 at 2.51 and 3 at 2.52 Å) and 3 Ba at 3.22 Å"}, "shortest_distances_of_other_pairs_Å": {"Ba–Cu": 3.66}, "lowest_mixture_of_other_formulas": [{"formula": "Cu3Se2", "space_group": "P-42_1m", "share_of_atoms": 0.5, "formation_energy_eV_per_atom": -0.191, "structure_is_from": "the Materials Project"}, {"formula": "BaSe", "space_group": "Fm-3m", "share_of_atoms": 0.4, "formation_energy_eV_per_atom": -2.389, "structure_is_from": "the Materials Project"}, {"formula": "Cu", "share_of_atoms": 0.1}], "energy_above_that_mixture_meV_per_atom": 88}, "measured": ["Measured on Ba(CuSe)2 (Pnma): band gap 1.63 eV (diffuse reflectance).", "Measured on Ba(CuSe)2 (Pnma): band gap 1.8 eV (powder, 295 K, diffuse reflectance).", "Measured on BaCu2Se2 (Pnma): optical gap 1.8 eV (roughly, at room temperature, by optical transmission and diffuse reflectance, on a polycrystal).", "Measured on BaCu2Se2 (Pnma): volume 21.78 Å³/atom (diffraction).", "Measured on BaCu2Se2 (Pnma): volume 21.75 Å³/atom (diffraction)."], "structure": {"cell": {"a": 4.228, "c": 7.335}, "sites": [["Ba", "1a", 0, 0, 0], ["Cu", "2d", "1/3", "2/3", 0.3715], ["Se", "2d", "1/3", "2/3", 0.7135]], "relaxed_in": "r²SCAN", "before_relaxation": {"source": "a calculated one from the Alexandria database", "space_group": "P-3m1", "cell": {"a": 4.27, "c": 7.364}, "sites": [["Ba", "1a", 0, 0, 0], ["Cu", "2d", "1/3", "2/3", 0.3681], ["Se", "2d", "1/3", "2/3", 0.713]]}}, "notes_on_the_results": {"notes": ["Through its 6 Se, Ba shares edges with 6 Ba and 6 Cu, and corners with 12 Cu. Through its 4 Se, Cu shares edges with 3 Ba and 3 Cu, and corners with 6 Ba and 6 Cu (Cu–Se–Cu 114°).", "Another structure of this formula, a measured one (COD 1521194) in space group Pnma, lies 87 meV per atom below the crystal. That structure has a formation energy of −1.050 eV per atom and 21.6 Å³ per atom, and is listed with 20 atoms in its primitive cell. On its own mesh of k-points, that structure's gap is 1.0 eV in r²SCAN (a full calculation, which looks between those k-points, may find it up to 1 eV narrower, or closed).", "No moments survive from a start with parallel spins.", "The band gap is direct, at Γ."]}, "run_times": {"relaxation_and_ground_state": ["The learned potential PET-MAD, first guess at the structure, which DFT may not use (5 atoms): 12 s on 4 vCPUs (AMD EPYC).", "r²SCAN single point, 3 runs (5 atoms): from 8 s (375 k-points) to 16 s (576 k-points) on 4 vCPUs (Intel Xeon), summing to 34 s.", "r²SCAN relaxation (5 atoms, 196 k-points, 3 steps): 15 s on 4 vCPUs (Intel Xeon).", "r²SCAN single point with band energies, 2 runs (5 atoms, 243 k-points): 9 s (bands at 4 k-points) and 14 s (bands at 173 k-points) on 4 vCPUs (Intel Xeon).", "Together these used 5.6 vCPU-minutes."]}}